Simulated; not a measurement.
{"formula": "Ba4Zr3O10", "space_group": "I4/mmm", "property": "spin–orbit splittings at the band edges", "method": {"name": "r²SCAN with spin–orbit coupling", "program": "dft", "known_error": "In our tests on 11 semiconductors with no atom heavier than tellurium, r²SCAN's split-off energies were typically 5% under the measured ones (in Carrier and Wei, arXiv:cond-mat/0403409), while its gaps are usually too narrow, and its spin splittings have had only one test against measurement (Sakano et al., arXiv:1205.3005)."}, "notes": ["The bands, and so the gap, were made self-consistent with spin–orbit coupling, with no atom moved.", "The crystal has an inversion, which with time reversal keeps every level twofold, so no band's spins are split.", "Coordinates of k are in the reciprocal axes of the conventional cell.", "The remaining notes are on the crystal's structure and ground state.", "The gap in r²SCAN is typically 20 to 30% too narrow, by our tests."], "values": {"r²SCAN_gap_without_the_coupling_eV": 3.73, "r²SCAN_gap_with_the_coupling_eV": 3.72, "valence_top_at": "zone-boundary point k = (0.5, 0.5, 0)", "conduction_bottom_at": "Γ", "valence_spin_splitting_meV": 0, "valence_spin_splitting_coefficient_α_eV_Å": 0, "conduction_spin_splitting_meV": 0, "conduction_spin_splitting_coefficient_α_eV_Å": 0}, "structure": {"cell": {"a": 4.204, "c": 30.258}, "sites": [["Ba", "4e", 0, 0, 0.2963], ["Ba", "4e", 0, 0, 0.4311], ["Zr", "2a", 0, 0, 0], ["Zr", "4e", 0, 0, 0.1399], ["O", "4c", 0, 0.5, 0], ["O", "4e", 0, 0, 0.0695], ["O", "4e", 0, 0, 0.2089], ["O", "8g", 0, 0.5, 0.139]], "relaxed_in": "r²SCAN", "starting_structure": "a calculated one from the Alexandria database"}, "ground_state": {"method": "r²SCAN", "program": "dft", "energy_above_hull_meV_per_atom": 0, "magnetic_order": "none"}, "notes_on_the_results": {"notes": ["Without the coupling, neither edge is a threefold level that lies clear of the other bands, so no split-off energy is given."]}, "run_times": {"this_property": ["r²SCAN+SOC single point with band energies (17 atoms, 49 k-points, with a search for the band edges): 93 s on 16 vCPUs (AMD EPYC)."]}}